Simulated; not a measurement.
{"formula": "MnSc2TeO8", "space_group": "Cmmm", "property": "lattice thermal conductivity", "of": {"temperature_K": 600}, "method": {"name": "the phonons' Boltzmann equation with three-phonon, four-phonon and isotope scattering but none by spins, and wave-like tunnelling between branches, on forces from r²SCAN+U", "program": "The DFT code, phono3py 4.13 and FourPhonon 1.3, with our own scripts for the force constants", "known_error": "In our test of r²SCAN near 300 K on 44 crystals that are bonded in three dimensions, it lay typically 13% above single crystals' measured values and 50% above polycrystals', and one in ten was off by a factor of 2. None of those was a metal or a magnet, or held hydrogen."}, "notes": ["The crystal is taken as perfectly ordered, and any mixing of its elements on one kind of site, as in a solid solution, would usually lower the conductivity, and greatly if their masses differ widely.", "The conductivity is a mean over directions, for the perfect lattice as it is at 0 K, whether or not that survives to this temperature.", "The force constants were fitted to the forces in 58 randomly displaced supercells, with Born charges found by perturbation theory with PBEsol+U, on the crystal as relaxed in that, with a U of 3.9 eV on Mn.", "The strongest bonds set the cubic forces' share, which says little of a loosely held atom.", "The carriers' medians are weighted by the heat that each mode carries, and that of the free path needn't be the product of the other two. These medians follow whichever modes still carry the heat, so more scattering can raise them.", "Branches are counted from the lowest at each wavevector.", "The phonons' mesh has 686 wavevectors, and a listed mode's share of the heat is that of all its equivalent wavevectors together. The modes nearest Γ also stand for the longer waves that the mesh misses, so their shares, and those of the lowest frequencies, depend on the mesh.", "Tunnelling between branches is in the conductivity, and is left out of the shares of the heat and of the medians.", "An element's sites are numbered in the order in which the structure lists them.", "The heat capacity and the diffusivity too are the vibrations' alone.", "Wavevectors q are in the reciprocal axes of the conventional cell.", "The values leave out spin–orbit coupling.", "The remaining notes are on the crystal's structure and ground state.", "In our tests on oxides, the gap in r²SCAN with a U missed measured ones by 0.5 eV on average, and was about as often too wide as too narrow.", "r²SCAN+U can choose the wrong magnetic order, or give one to a crystal that really has none."], "structure": {"cell": {"a": 6.496, "b": 6.805, "c": 6.109}, "sites": [["Mn", "2a", 0, 0, 0], ["Sc", "4l", 0, 0.5, 0.2407], ["Te", "2d", 0, 0, 0.5], ["O", "4g", 0.2872, 0, 0], ["O", "4h", 0.2918, 0, 0.5], ["O", "8n", 0, 0.1818, 0.2528]], "relaxed_in": "r²SCAN+U (U = 1.7 eV on Mn)", "starting_structure": "a calculated one from the Alexandria database"}, "values": {"conductivity_W_per_m_K": 9.8, "conductivity_by_axis_W_per_m_K": {"a": 9.7, "b": 6.9, "c": 13}, "isotopically_pure_conductivity_W_per_m_K": 9.8, "conductivity_in_100_nm_grains_W_per_m_K": 7.2, "conductivity_by_axis_within_one_100_nm_grain_W_per_m_K": {"a": 6.9, "b": 4.9, "c": 9.8}, "frequency_below_which_heat_is_carried_in_100_nm_grains_cm-1": {"50%": 121, "90%": 366}, "percent_of_heat_by_the_lowest_three_branches_in_100_nm_grains": 61, "lattice_thermal_diffusivity_mm2_per_s": 2.9, "isochoric_heat_capacity_MJ_per_m3_K": 3.37, "heat_carriers": {"median_free_path_nm": 21, "median_speed_km_per_s": 3.9, "median_lifetime_ps": 5.2, "percent_of_heat_capacity_that_carries_half_the_heat": 1.2}, "frequency_below_which_heat_is_carried_cm-1": {"50%": 101, "90%": 322}, "percent_of_heat_by_frequency_cm-1": {"0 to 50": 17, "50 to 100": 33, "100 to 150": 23, "150 to 200": 7, "200 to 250": 6, "250 to 300": 4, "300 to 350": 3, "350 to 400": 3, "400 to 450": 2, "over 450": 4}, "percent_of_heat_by_branch": {"1": 30, "2": 24, "3": 17, "4": 3, "5": 2, "6": 2, "7 to 36": 21}, "modes_that_carry_the_most_heat": [{"branch": 3, "at": "q = (0, 0, 1/7)", "equivalent_wavevectors": 2, "frequency_cm-1": 71, "speed_km_per_s": 8.9, "lifetime_ps": 16, "percent_of_heat": 2.5}, {"branch": 1, "at": "q = (0, 1/7, 0)", "equivalent_wavevectors": 2, "frequency_cm-1": 19, "speed_km_per_s": 2.7, "lifetime_ps": 190, "percent_of_heat": 2.4}, {"branch": 3, "at": "q = (1/7, 1/7, 1/7)", "equivalent_wavevectors": 8, "frequency_cm-1": 104, "speed_km_per_s": 8.2, "lifetime_ps": 6.1, "percent_of_heat": 2.2}, {"branch": 3, "at": "q = (1/7, 1/7, 0)", "equivalent_wavevectors": 4, "frequency_cm-1": 75, "speed_km_per_s": 8.7, "lifetime_ps": 9.6, "percent_of_heat": 2.2}, {"branch": 2, "at": "q = (0, 1/7, 0)", "equivalent_wavevectors": 2, "frequency_cm-1": 27, "speed_km_per_s": 3.8, "lifetime_ps": 88, "percent_of_heat": 2.1}, {"branch": 1, "at": "q = (1/7, 0, 0)", "equivalent_wavevectors": 2, "frequency_cm-1": 20, "speed_km_per_s": 2.8, "lifetime_ps": 150, "percent_of_heat": 2.0}, {"branch": 1, "at": "q = (0, 1/7, 1/7)", "equivalent_wavevectors": 4, "frequency_cm-1": 46, "speed_km_per_s": 5.0, "lifetime_ps": 24, "percent_of_heat": 1.9}, {"branch": 3, "at": "q = (0, 1/7, 1/7)", "equivalent_wavevectors": 4, "frequency_cm-1": 82, "speed_km_per_s": 7.8, "lifetime_ps": 9.7, "percent_of_heat": 1.8}], "heat_capacity_weighted_anharmonic_linewidth_percent_of_frequency": 2.4, "cubic_forces_at_classical_thermal_displacements_percent_of_harmonic": 19, "four_phonon_percent_of_heat_carrying_phonons_scattering": 9, "tunnelling_percent_of_conductivity": 7}, "ground_state": {"method": "r²SCAN+U", "program": "dft", "energy_above_hull_meV_per_atom": 66, "magnetic_order": "antiferromagnetic"}, "notes_on_the_results": {"notes": ["The forces are those of the antiferromagnetic state that was calculated, at 0 K. Its spins then have less symmetry than the crystal, so the fit averages the force constants over their domains, and misses the harmonic forces by 1.0%. Heat that the spins carry is left out, and so is their scattering of phonons. That scattering would lower the lattice's part, above all where the spins are disordered. In our test at 300 K, MnF₂, MnO and MnTe, and NiO and Fe₂O₃ with a U, came out at 0.7 to 1.4 times their measured conductivities, but Cr₂O₃ at 3.4 times.", "The conductivity would be 9% higher without four-phonon scattering, and 1% higher in the relaxation-time approximation.", "Our own correction for the longest sound waves, which phono3py's mesh samples poorly, gives 12% of the conductivity.", "The grains' walls are taken to scatter every phonon. The conductivity in grains includes 0.72 W/(m K) of tunnelling, which was calculated again with the walls' scattering added to the modes' widths. The values by axis within one grain include tunnelling.", "Tunnelling isn't calculated again for the mean values without four-phonon scattering and with one isotope of each element, but is held at 0.72 W/(m K).", "By the fitted force constants, the lowest optical mode at Γ is 118 cm⁻¹, with 100% of its kinetic energy on O (44% on O3 and 36% on O2); and the lowest mode of the waves that double the cell, at q = (0, 0, 1/2), is 87 cm⁻¹, moving the atoms mostly along b, with 51% of its kinetic energy on Te, 31% on Sc and 17% on O (11% on O3). A mode can be low because its atoms are heavy, so these shares needn't show which atom is held most loosely.", "A separate calculation of its harmonic spectrum, by frozen waves, found no imaginary mode at its own wavevectors."]}, "run_times": {"this_property": ["Drawing of randomly displaced supercells: 2 s on 4 vCPUs (AMD EPYC).", "r²SCAN+U single point, 62 runs (spin-polarised): from 29 s (72 atoms, 12 k-points) to 1.9 min (120 atoms, 12 k-points) on 16 vCPUs (AMD EPYC), summing to 55 min.", "PBEsol+U single point (24 atoms, 36 k-points, spin-polarised): 19 s on 4 vCPUs (AMD EPYC).", "PBEsol+U single point, 2 runs (24 atoms, spin-polarised): 17 s (144 k-points) and 23 s (192 k-points) on 16 vCPUs (AMD EPYC).", "PBEsol+U relaxation (24 atoms, 72 k-points, spin-polarised, 6 steps): 20 s on 16 vCPUs (AMD EPYC).", "PBEsol+U single point with band energies, 3 runs (24 atoms, 144 k-points, spin-polarised): from 21 s (bands at 36 k-points) to 38 s (bands at 161 k-points) on 16 vCPUs (AMD EPYC), summing to 81 s.", "PBEsol+U DFPT permittivity and Born charges with their ground state (24 atoms, 105 k-points, further k-points of its own for the field's response, spin-polarised): 2.2 min on 16 vCPUs (AMD EPYC).", "phono3py and FourPhonon, phonon Boltzmann transport with three-phonon scattering and randomly sampled four-phonon processes, after a fit of force constants to given forces (12 atoms, 686 three-phonon q-points): 3.2 min on 16 vCPUs (AMD EPYC).", "Together these used 17 vCPU-hours."]}}